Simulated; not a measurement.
{"formula": "PbTe", "space_group": "Fm-3m", "property": "the optical frequencies, with the atoms that move in each", "method": {"name": "lattice dynamics at Γ, starting from the crystal as relaxed in MS2", "program": "VASP 6.6.1", "run_in": "MS2", "as_run": ["VASP calculated the vibrations at Γ from displacements in MS2, for the relaxed crystal."], "in_general": "The harmonic frequencies at the zone centre of the primitive cell are calculated in the ground state's own method and magnetic order, for a metal or an insulator. They leave out the longitudinal shift, anharmonicity and the rest of the zone, so they can't show that a crystal is stable. Against 15 or more crystals' measurements, r²SCAN's and HSE06's highest frequency was typically 2 or 3% off, more if soft. Our DFT code gives the force constants, or VASP the forces on displaced atoms, from which our own scripts take them. The scripts impose the crystal's symmetry and the acoustic sum rule, and find the modes."}, "notes": ["VASP calculated the vibrations at Γ from displacements in MS2, for the relaxed crystal."], "structure": {"cell": {"a": 6.444}, "sites": [["Pb", "4a", 0, 0, 0], ["Te", "4b", 0.5, 0.5, 0.5]], "relaxed_in": "MS2", "starting_structure": "a measured one from the Crystallography Open Database"}, "values": {"lowest_optical_vibration_at_Γ_in_cm⁻¹": 43, "highest_vibration_at_Γ_without_the_longitudinal_shift_in_cm⁻¹": 43}, "notes_on_the_results": {"notes": ["Optical vibrations at Γ in cm⁻¹: 43 (×3). Its kinetic energy is 62% Te and 38% Pb. In a polar crystal these are the transverse frequencies.", "Each element's frequency in cm⁻¹, if one of its atoms moved in every primitive cell, all in step, with the other atoms held, as a root mean square over sites and directions: Pb 26 and Te 33. The root mean square of all the frequencies at Γ, with the three acoustic ones as zero, is 30 cm⁻¹."]}, "run_times": {"this_calculation": ["VASP, MS2 forces in one displaced cell for Γ phonons, 4 runs (2 atoms): from 38 s (8×8×8 k-mesh) to 62 s (13×13×13 k-mesh) on 16 vCPUs (AMD EPYC), summing to 3.3 min."]}}